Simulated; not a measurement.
{"material": "amorphous Hf₇₄Mg₁₉Al₇ oxide", "nominal_atomic_percent": {"Al": 2.52, "Hf": 26.67, "Mg": 6.85, "O": 63.96}, "how_its_cells_were_made": "The learned potential PET-MAD-S 1.6 cooled 6 melts of about 100 atoms (starting temperature 4200 to 4500 K) at 92 to 98 K/ps, with its pressure corrected to DFT's, to 45% of their starting temperature, and then to 300 K in a few ps. VASP, in r²SCAN+rVV10 without spin, then relaxed each glass's atoms and volume at 0 K. Springs kept the hot anions from pairing. So fast a quench leaves more disorder than a real glass has, and the composition may really crystallise or unmix.", "cell": "Number 3 of 6. One cell's values scatter about the glass's.", "atoms_in_the_cell": {"Al": 4, "Hf": 26, "Mg": 6, "O": 64}, "structure": {"method": "A learned potential's quench, last relaxed in r²SCAN+rVV10 by our DFT code.", "cubic_cell_side_angstrom": 10.58, "positions_angstrom": {"Al": [[6.68, 4.34, 7.29], [6.63, 1.87, 9.01], [7.3, 0.85, 6.33], [6.86, 5.65, 9.69]], "Hf": [[4.43, 2.53, 6.25], [9.39, 8.09, 10.0], [9.68, 9.14, 6.37], [4.17, 10.45, 0.07], [1.63, 4.41, 6.19], [4.03, 9.89, 6.17], [9.51, 8.86, 2.72], [9.32, 0.72, 10.35], [1.25, 0.89, 5.66], [5.55, 3.93, 1.47], [1.04, 5.47, 2.59], [9.48, 3.28, 8.1], [9.59, 1.34, 3.54], [3.02, 1.95, 3.49], [4.13, 4.42, 9.05], [6.54, 9.05, 8.72], [4.69, 6.64, 3.74], [7.25, 3.77, 4.25], [6.3, 0.67, 3.3], [3.57, 7.21, 0.24], [9.21, 3.66, 1.15], [1.46, 7.6, 7.95], [1.73, 7.57, 4.82], [2.56, 2.68, 0.62], [6.87, 8.13, 5.35], [9.34, 5.81, 5.82]], "Mg": [[1.77, 1.88, 8.43], [6.23, 8.52, 1.59], [1.43, 10.03, 1.5], [4.35, 6.88, 7.13], [7.9, 6.24, 2.35], [0.95, 5.15, 10.16]], "O": [[3.63, 3.46, 2.2], [5.57, 6.59, 5.53], [5.18, 8.59, 10.15], [7.82, 2.1, 10.33], [9.99, 3.98, 9.91], [8.87, 8.49, 4.56], [7.87, 1.83, 7.69], [8.31, 7.92, 1.31], [5.78, 4.96, 3.19], [2.73, 9.03, 0.39], [9.8, 0.51, 5.57], [9.78, 5.55, 1.77], [5.56, 3.06, 8.18], [3.0, 8.81, 7.65], [7.41, 4.86, 0.81], [7.77, 4.46, 8.7], [10.38, 8.93, 8.28], [2.77, 0.91, 1.73], [3.35, 3.99, 7.27], [3.11, 6.37, 8.95], [4.91, 1.91, 4.21], [7.61, 1.66, 4.75], [0.98, 3.69, 1.52], [2.96, 0.28, 4.61], [9.89, 1.67, 1.42], [3.61, 8.29, 4.84], [6.67, 2.6, 2.41], [5.87, 3.85, 5.77], [5.51, 0.84, 6.63], [2.41, 6.37, 6.46], [5.65, 5.62, 8.1], [2.74, 6.06, 3.72], [5.49, 8.58, 7.07], [8.2, 9.78, 9.61], [8.18, 5.58, 4.19], [4.58, 7.42, 1.9], [7.73, 9.78, 6.82], [2.13, 6.05, 0.98], [0.94, 1.96, 3.98], [0.49, 5.21, 4.66], [0.57, 7.56, 3.09], [2.82, 3.2, 5.06], [0.72, 2.61, 6.85], [10.42, 1.53, 8.98], [8.18, 10.51, 2.77], [5.15, 5.53, 0.0], [5.72, 0.35, 9.31], [4.56, 2.96, 10.52], [5.42, 10.4, 1.69], [0.37, 6.9, 9.58], [7.53, 7.29, 9.43], [8.29, 4.09, 6.28], [2.91, 1.03, 6.99], [5.9, 9.87, 4.71], [1.15, 9.42, 5.79], [9.04, 3.28, 3.24], [8.23, 7.25, 6.66], [2.19, 3.74, 9.53], [10.29, 9.53, 0.6], [0.25, 10.27, 3.06], [0.18, 7.32, 6.25], [10.55, 4.93, 7.35], [6.59, 7.64, 3.36], [2.74, 1.08, 9.88]]}}, "density": {"method": "The volume that VASP's r²SCAN+rVV10 gave after the learned potential's quench.", "known_error": "It was 4% from the measured density (root mean square) in 45 oxide glasses and dense films.", "g_per_cm3": 8.3}, "thermal_conductivity": {"method": "Calculated by the harmonic theory of Allen and Feldman, in r²SCAN+rVV10 without spin, by our plane-wave PAW DFT code. That relaxed the cell's atoms again at its volume, to 0.003 eV/Å, and found its force constants by perturbation theory, at 500 eV and Γ. They were interpolated to 4×4×4 wavevectors, with the long-ranged forces of the Born charges. A mode's diffusivity sums its couplings to the others by the heat flux, and we gave that sum's delta function a Gaussian's standard deviation of 1.2 meV, which is four spacings of the lower half of the modes. The modes have Bose–Einstein statistics, and the structure is frozen at every temperature. Anharmonicity, the long free paths of sound waves, any electrons' heat and a film's interfaces are left out.", "known_error": "It usually reads low, and it failed its check on films. For about 55 bulk oxide glasses at room temperature, it gave a median 0.8 of the measured value, and 0.65 to 1.1 for eight in ten. About a quarter of those were measured as diffusivities, which we multiplied by our own heat capacities. For 19 oxide and nitride films the median was 0.8 too, but that range was 0.5 to 1.6, and it predicted the changes between one laboratory's films no better than assuming none. In–Zn and In–Ga–Zn oxides read 0.45 to 0.75, and no oxide of Hf or Zr could be checked. Other temperatures are nearly unchecked, and the cold values can be much lower still, as Si₃N₄'s was at 100 K.", "at_300_k_w_per_m_k": 0.856, "along_x_y_and_z_at_300_k_w_per_m_k": [0.879, 0.815, 0.874], "by_temperature_w_per_m_k": {"100 K": 0.394, "150 K": 0.56, "200 K": 0.691, "250 K": 0.787, "300 K": 0.856, "400 K": 0.943, "500 K": 0.992, "600 K": 1.02}}, "dielectric_response": {"method": "Perturbation theory in r²SCAN+rVV10 by our DFT code, on a shifted 2×2×2 mesh, with the ions' part from the harmonic modes at Γ. One soft mode can dominate that part in a cell.", "known_error": "These weren't themselves checked against measurements. In 356 oxide cells both constants were a median 2% above those of a method in VASP, whose static constant erred by about 25% against measured oxides. That one was 1.6 to 1.8 times too high for five of nine films with much La or Zr, and only 0.4 to 0.6 of the four highest measured constants, those of Nb₂O₅, SrTa₂O₆, LaLuO₃ and a bismuth borate.", "electronic_dielectric_constant": 4.08, "static_dielectric_constant": 17.4, "mean_born_charges_e": {"Al": 3.06, "Hf": 4.87, "Mg": 2.19, "O": -2.38}}, "run_times": ["r²SCAN+rVV10 relaxation, perturbation theory with a field and Allen–Feldman sums in our DFT code (100 atoms): 688 s on 16 vCPUs (AMD EPYC)."]}